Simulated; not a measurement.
{"property": "migration barrier of a dopant or an impurity", "host": "LiTaO3", "host_structure": "rhombohedral", "guest": "Pt", "defect": "interstitial Pt", "charge": 0, "unpaired_electrons": 0, "choice_of_charge": "A rough first look in r²SCAN tried the charges +2, +1 and 0. This one was taken as the lowest of those over part of the gap. It needn't be the stable one at a given Fermi level.", "definition": "The highest point of the lowest path that was found on which the guest can travel without end in at least one direction, counted from the defect's lowest form (a form is a relaxed local minimum), at a fixed charge and spin. As for diffusion in equilibrium, the path needn't pass through that form, though a guest that starts there has to get out of it first. The guest may take a host atom's site while that atom stays beside it (within 3.3 Å for the lowest form, unless the path has a lower one, and about 4.7 Å on the way, or 0.3 Å more in the larger cell). It leaves out the energy to form the defect, and any trapping at others.", "method": "Plane-wave PAW DFT in our DFT code, on the host's r²SCAN lattice, with the supercell fixed and all atoms free. Forms were relaxed from many starts and joined by climbing-image elastic bands, in r²SCAN at 420 eV, in 80 sites with one mean-value k-point. The search then went on from its low forms and hops in 250 sites with the Γ point. In all it took 134 relaxations and 95 bands in r²SCAN. r²SCAN's barrier is from single points on the deciding structures, at 520 eV with one mean-value k-point. HSE06's adds to each of those the change from r²SCAN to HSE06 in the 80-site cell, where both relaxed the forms and the bands. HSE06 had no search of its own. The barrier has no spin polarisation. Single points at 420 eV, with the searches' k-points, then tested the lowest form and the highest saddle against r²SCAN's triplet and, if that lay under 2.5 eV above, against a start with opposite spins. Warnings about magnetism can come from those. There is no zero-point, thermal, spin–orbit or added dispersion term.", "known_errors": "Against measured barriers of interstitials, r²SCAN missed 13 in covalent semiconductors, mostly silicon, by 0.11 eV on average (at worst 0.75 too low); 5 of H, Li and He in TiO₂, SnO₂ and In₂O₃ by 0.42 eV on average (at worst 1.15 too low); and 10 loosely measured ones, most in nitrides, by 0.43 eV on average (at worst 1.15 too low). HSE06 did about as well. None was of a halogen or in HfO₂, ZrO₂ or Al₂O₃, and a measured barrier can include trapping or be along a harder direction. The search can miss a lower form or path. A second one, with other random starts and twice the effort, moved 3 of 97 barriers by over 0.1 eV. VASP, on the same structures, came within 0.02 eV of 18 r²SCAN barriers of closed-shell defects in hosts with a gap, on average, and 0.11 at worst.", "migration_barrier_eV": {"r2SCAN": 0.76, "HSE06": 0.75}, "r2SCAN_barrier_is_for_travel": "along [2 1 1]", "directions": {"about": "These are r²SCAN's as relaxed, and those by extent count from form A. Directions and planes are in the conventional cell, and stand for their equivalents, which together may span more dimensions than one path does. All but the lowest had a lighter search, and so are upper bounds.", "r2SCAN_barriers_by_extent_of_travel_eV": {"along [2 1 1]": 0.75, "in all three dimensions": 0.8}}, "path": {"about": "Structures and energies here are r²SCAN's as relaxed, before the final single points, and energies count from form A. A letter stands for all of a form's copies by symmetry, and a hop may be taken either way. Up to five of the lowest forms are listed, with those on the path. Other atoms than those named may lie well off their sites.", "forms": {"A": {"r2SCAN_energy_eV": 0.0, "is": "Pt between the sites. Nearest to the guest are 2 O at 1.96 to 1.97 Å and 1 O at 2.43 Å."}, "B": {"r2SCAN_energy_eV": 0.0, "is": "Pt 0.9 Å from a site of Li, with a displaced Li atom 3.4 Å from it. Nearest to the guest are 2 O at 2.00 to 2.01 Å."}, "C": {"r2SCAN_energy_eV": 0.02, "is": "Pt between the sites. Nearest to the guest are 2 O at 1.94 to 2.01 Å."}, "D": {"r2SCAN_energy_eV": 0.1, "is": "Pt 0.9 Å from a site of Li, with a displaced Li atom 3.7 Å from it. Nearest to the guest are 2 O at 2.00 to 2.02 Å."}, "E": {"r2SCAN_energy_eV": 0.3, "is": "Pt 0.9 Å from a site of Li, with a displaced Li atom 3.0 Å from it. Nearest to the guest are 2 O at 2.01 Å."}, "F": {"r2SCAN_energy_eV": 0.52, "is": "Pt between the sites, with a displaced Li atom 3.7 Å from it. Nearest to the guest are 2 O at 1.96 to 2.06 Å."}, "G": {"r2SCAN_energy_eV": 1.06, "is": "Pt between the sites. Nearest to the guest are 2 O at 1.99 to 2.01 Å, 1 O at 2.31 Å and 1 Ta at 2.41 Å."}}, "hops": [{"hop": 1, "between": ["A", "D"], "largest_moves": "Li by 2.8 Å, Pt by 1.6 Å and Li by 1.2 Å", "r2SCAN_energies_along_it_eV": [0.0, 0.02, 0.17, 0.72, 0.57, 0.48, 0.45, 0.28, 0.1]}, {"hop": 2, "between": ["B", "D"], "largest_moves": "Pt by 1.1 Å", "r2SCAN_energies_along_it_eV": [0.0, 0.15, 0.51, 0.21, 0.1]}, {"hop": 3, "between": ["F", "B"], "largest_moves": "Pt by 1.0 Å", "r2SCAN_energies_along_it_eV": [0.52, 0.55, 0.64, 0.31, 0.06, 0.0]}, {"hop": 4, "between": ["C", "F"], "largest_moves": "Li by 3.4 Å and Pt by 0.9 Å", "r2SCAN_energies_along_it_eV": [0.02, 0.0, 0.11, 0.21, 0.32, 0.64, 0.75, 0.74, 0.59, 0.52], "is_the_highest": true}, {"hop": 5, "between": ["A", "C"], "largest_moves": "Li by 0.5 Å", "r2SCAN_energies_along_it_eV": [0.0, 0.01, 0.02, 0.02, 0.02]}], "a_sequence_of_hops_that_repeats": [1, 2, 3, 4, 5], "at_the_highest_saddle": "Nearest to the guest are 2 O at 1.94 to 2.00 Å."}, "r2SCAN_as_relaxed_by_sites_in_the_supercell_eV": {"80": 0.85, "250": 0.75, "80, for the larger cell's form and saddle": 0.82}, "structures": {"about": "The cells are the host's r²SCAN ones. The atoms are those within 4.5 Å of the guest, in Å from it, as r²SCAN relaxed them. The saddle needn't lie beside the lowest form.", "space_group": "R3c (161)", "conventional_cell_ang": [[5.137, 0.0, 0.0], [-2.568, 4.449, 0.0], [0.0, 0.0, 13.802]], "supercell_ang": [[0.0, 0.0, -13.802], [0.0, 14.829, 4.601], [12.842, 7.414, -4.601]], "lowest_form": ["Pt 0.00 0.00 0.00", "O -0.47 -1.26 -1.43", "O 0.31 1.27 1.47", "O 1.88 0.92 -1.23", "Li 1.30 -0.94 1.87", "Li -1.51 0.96 -1.86", "Ta -1.49 -2.19 0.01", "Ta -1.47 0.70 2.17", "Ta 1.26 2.42 -0.12", "O 0.08 -2.48 1.35", "Ta 1.23 -0.66 -2.46", "O -0.42 2.63 -1.06", "O -2.31 -0.92 1.47", "O 2.14 -1.95 -1.15", "O -2.41 2.08 1.24", "O 0.17 0.65 -3.38", "O 3.12 -0.73 1.27", "O -0.40 -0.50 3.46", "O -3.33 0.77 -1.07", "O 2.80 2.15 1.19", "O -3.09 -1.94 -1.01", "Li 1.11 2.26 3.00", "Li -1.40 -2.22 2.96", "O -0.82 -3.79 -0.96", "Li -1.38 3.75 0.58", "O 0.56 3.83 1.18", "O -2.34 -0.44 -3.36", "Li 1.12 -3.63 -1.66", "Li -4.04 -0.71 0.62", "O 2.17 0.60 3.50", "O 0.62 -2.16 -3.51", "Li 3.81 0.84 -1.74", "O -0.83 2.20 3.58", "Ta 3.71 -2.15 -0.11", "O -2.36 -3.54 1.25", "Ta 3.76 0.83 2.20", "O 2.21 3.72 -1.07", "O 1.80 -2.16 3.48", "O 2.86 -0.50 -3.43"], "highest_saddle": ["Pt 0.00 0.00 0.00", "O -1.20 -0.85 1.28", "O 0.88 1.04 -1.47", "O 0.12 -1.93 -1.67", "Ta -1.50 -2.03 -0.46", "Ta -1.46 1.05 1.85", "Li 2.56 0.40 -0.33", "O 2.09 1.48 1.02", "O -0.47 2.58 0.99", "Li -1.59 0.95 -2.13", "Ta 1.06 2.69 -0.33", "O -2.56 -0.73 -1.44", "Ta 1.11 -0.61 -2.82", "O 2.16 -2.22 0.85", "O 0.10 0.83 3.17", "O 2.77 -0.80 -1.62", "O -3.10 1.22 0.87", "O -0.52 -3.32 0.78", "Li -1.48 -1.91 2.85", "O -0.54 -0.25 -3.71", "Li 1.12 2.49 2.61", "O 0.49 -2.04 3.17", "O -2.39 2.68 -1.43", "O -3.17 -2.28 0.70", "Ta 1.09 -3.44 1.80", "Li -4.04 -0.52 0.19", "O -2.42 -0.15 3.29", "O 0.09 3.85 -1.44", "O 2.79 2.75 -1.35", "O 4.12 -0.42 0.76", "O 2.77 -0.28 3.19", "Ta 3.69 -2.08 -0.49", "Li 1.10 -3.55 -2.13", "Ta 1.11 -0.49 4.12", "Li -1.54 4.04 0.26", "Ta 3.72 1.06 1.95", "O -2.12 -3.55 -1.47", "O 2.11 0.77 -3.81"]}, "warnings_in_any_run_including_those_set_aside": {"cutoff_below_recommended": "The cutoff of 420 eV is below the recommended 500 eV.", "changed_orbitals": "An atom's p, d or f electrons moved to other orbitals or atoms between two SCF runs.", "barrier_in_doubt": "The path is highest at an end point, so it has no barrier, to the accuracy of force_tolerance.", "neb_end_point": "The first end point has a residual force of 0.374 eV/Å, so the barrier from this end point is underestimated.", "neb_electronic_states": "The barrier may be based on energies from two different electronic states."}, "run_times": ["a first look at one charge, with several r²SCAN relaxations side by side, in our DFT code (81 atoms): 364 s on 16 vCPUs (AMD EPYC).", "a stretch of the search, which is many r²SCAN relaxations and elastic bands, in our DFT code, 4 runs (81 to 251 atoms): 1,085 to 6,908 s each on 16 vCPUs (AMD EPYC).", "r²SCAN single point, in our DFT code, 2 runs (81 atoms): 14 to 16 s each on 16 vCPUs (AMD EPYC).", "r²SCAN single point, at the higher cutoff and on the finer mesh, in our DFT code, 7 runs (251 atoms): 43 to 72 s each on 16 vCPUs (AMD EPYC).", "relaxations in r²SCAN and then in HSE06, in our DFT code, 3 runs (81 atoms): 83 to 111 s each on 16 vCPUs (AMD EPYC).", "elastic bands in r²SCAN and then in HSE06, with their ends' relaxations, in our DFT code, 4 runs (81 atoms): 477 to 706 s each on 16 vCPUs (AMD EPYC).", "HSE06 single point, in our DFT code (81 atoms): 44 s on 16 vCPUs (AMD EPYC).", "r²SCAN single points that test a closed shell against spin-polarised states, in our DFT code, 3 runs (81 to 251 atoms): 40 to 167 s each on 16 vCPUs (AMD EPYC)."]}